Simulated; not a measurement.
{"formula": "Y2TaIr4Ga3", "space_group": "P-4m2", "property": "optical response and colour of a metal", "method": {"name": "r²SCAN", "program": "dft", "known_error": "In our tests on 21 metals, its reflectance near 633 nm missed the measured one by 4 percentage points in the median, but by 19 to 28 in copper, TiN and AuAl₂, and in an earlier test by 38 in VN."}, "notes": ["The spectrum is that of independent particles, without local fields or spin–orbit coupling. The free electrons' damping isn't calculated, but taken as 0.1 eV. The transitions between bands are smeared by 0.1 eV, and their lifetimes, which would smooth peaks and dips, are left out.", "A reflectance is a flat surface's at normal incidence, and the colour is that of its mirror reflection in daylight. They and ε are means over polarisations. The film is free-standing and has that mean ε, and the sunlight is AM1.5G. The sphere is far smaller than the wavelength, and a value for a range is a mean over photon energy. The dip is the lowest clear local minimum from 390 to 750 nm, and its place is only rough.", "The lowest plasmon is taken as the first energy at which ε₁ rises through zero with an ε₂ under 2, or under 5 if that zero is sharp. The strongest peak of energy loss can lie far higher. Over 8 eV ε₁ often grazes zero, so the plasmon can be many eV wide, and another zero could have counted. Its energy hasn't been tested against measurement."], "structure": {"cell": {"a": 4.163, "c": 10.635}, "sites": [["Y", "2g", 0, 0.5, 0.2782], ["Ta", "1a", 0, 0, 0], ["Ir", "1c", 0.5, 0.5, 0.5], ["Ir", "1d", 0, 0, 0.5], ["Ir", "2g", 0, 0.5, 0.86], ["Ga", "1b", 0.5, 0.5, 0], ["Ga", "2g", 0, 0.5, 0.6262]], "relaxed_in": "r²SCAN", "starting_structure": "a calculated one from the Alexandria database"}, "values": {"unscreened_plasma_energy_of_free_electrons_eV": 3.04, "least_unscreened_plasma_energy_over_polarisations_eV": 2.43, "polarisation_of_plasmon_and_onset": "across c", "lowest_plasmon_eV": 15.51, "interband_onset_eV": null, "reflectance_percent": {"450 nm": 50, "550 nm": 46, "633 nm": 49, "650 nm": 50}, "permittivity_at_633_nm": {"ε1": 4.2, "ε2": 18}, "dip_in_reflectance": {"wavelength_nm": 390, "reflectance_percent": 42}, "interband_ε2": {"0.5 eV": 40, "0.75 eV": 44, "1 eV": 29, "1.25 eV": 22, "1.5 eV": 26, "2 eV": 18, "3 eV": 12, "5 eV": 9.1}, "colour_CIELAB": {"L*": 74, "a*": 3, "b*": -3, "C*": 4}, "sunlight_absorbed_by_an_opaque_piece_percent": 47, "daylight_through_a_10_nm_film_percent": 27, "width_of_hyperbolic_range_eV": 0.0, "absorption_of_a_small_sphere_in_water_um2_per_um3": {"400 to 700 nm": 14, "700 to 1350 nm": 5.3}, "mean_interband_ε2_from_800_to_2500_nm": 32}, "ground_state": {"method": "r²SCAN", "program": "dft", "energy_above_hull_meV_per_atom": 60, "magnetic_order": "none"}, "notes_on_the_results": {"notes": ["The free electrons' plasma energy is 3.04 eV (3.3 across c and 2.4 along c). The plasmon is given for light polarised across c, where the crystal conducts best. That polarisation's ε₁ first rises through zero at 1.01 eV, but with an ε₂ of 19 that is too damped to count as a plasmon. The lowest zero that is sharp, or has little loss, is the plasmon at 15.51 eV.", "For light polarised across c, the ε₂ of the transitions between bands is already over 1 at 0.3 eV, the lowest energy that is looked at, so no onset is given. A clear window, in which it stays under 1 just above the plasmon, is looked for only where the plasmon lies under 5 eV.", "At 633 nm, by axis, ε is 7.0 + 18i across c and −1.6 + 16i along c. Depending on the polarisation, it reflects 48% across c and 52% along c, a contrast of 5 points by the unrounded values.", "The absorption of a small sphere of it in water has no strong, clear peak between 0.5 and 5 eV, but rises to 49 μm² per μm³ by 5 eV. The sphere's plasmon needs ε₁ near −3.5 and a small ε₂.", "From 0.3 eV, the lowest energy that is looked at, to 1.00 eV, ε₁ is negative for one polarisation and positive for another, and that is the widest of several such stretches. But to count as hyperbolic it has to be larger in size than ε₂ in both, and no such range is 0.05 eV wide. Within that stretch it comes nearest at 0.42 eV, where ε is −43 + 58i across c and 36 + 46i along c."]}, "run_times": {"this_property": ["r²SCAN single point with independent-particle optics (10 atoms, 324 k-points, 162-point k-mesh for the optics, 163 bands, k·p interpolation between the k-points): 3.2 min on 4 vCPUs (Intel Xeon)."]}}